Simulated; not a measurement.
{"formula": "Sc2ZrNi9", "space_group": "P6_3/mmc", "property": "relaxed structure and formation energy", "method": {"name": "r²SCAN", "program": "dft", "known_error": "On magnetic metals in our tests, it missed measured formation enthalpies by 0.08 eV per atom and volumes by 2% on average. Its competing phases and elements may have used any of our builds. Put on one zero, their energies agreed within 0.13 meV per atom in nine of ten, but about one magnetic run in fifty ended in another state."}, "notes": ["A learned potential took the relaxation's first steps, and DFT finished it. No distortion of lower symmetry was looked for, except any that an order of spins or orbitals brings, so the crystal may be unstable against one.", "The hull is built from a list of measured and predicted phases of these elements, in the same method. Most of those were relaxed by a learned potential and then loosely by DFT, which in a few left the potential's cell as it was.", "In our tests the cohesive energies of 22 transition metals missed by 0.4 eV per atom on average, and a compound carries its elements' errors in proportion.", "The states at the Fermi level are averaged over about 0.1 eV.", "A label such as Ni1 counts that element's sites, in the structure's order.", "The formation energy is relative to hcp Sc (ferromagnetic in r²SCAN, unlike the real metal; the moments lower that metal by about 40 meV per Sc atom), ω-Zr (lower in r²SCAN than its usual form) and ferromagnetic fcc Ni.", "Our list of phases has no other structure of this formula, so none was compared."], "caution": "Some of these results are doubtful; see the notes after them.", "structure": {"cell": {"a": 4.763, "c": 15.711}, "sites": [["Sc", "4f", "1/3", "2/3", 0.0412], ["Zr", "2c", "1/3", "2/3", 0.25], ["Ni", "2a", 0, 0, 0], ["Ni", "2b", 0, 0, 0.25], ["Ni", "2d", "1/3", "2/3", 0.75], ["Ni", "12k", 0.1676, 0.3352, 0.6245]], "relaxed_in": "r²SCAN", "before_relaxation": {"source": "a calculated one from the Alexandria database", "space_group": "P6_3/mmc", "cell": {"a": 4.814, "c": 15.849}, "sites": [["Sc", "4f", "1/3", "2/3", 0.0411], ["Zr", "2c", "1/3", "2/3", 0.25], ["Ni", "2a", 0, 0, 0], ["Ni", "2b", 0, 0, 0.25], ["Ni", "2d", "1/3", "2/3", 0.75], ["Ni", "12k", 0.1677, 0.3354, 0.6242]]}}, "values": {"formation_energy_eV_per_atom": -0.403, "energy_above_hull_meV_per_atom": 14, "cohesive_energy_eV_per_atom": 5.04, "band_gap_eV": 0.0, "states_at_fermi_level_per_eV_per_atom": 0.84, "unenhanced_sommerfeld_coefficient_mJ_per_K2_per_mol_of_atoms": 1.98, "density_g_per_cm3": 7.63, "volume_Å3_per_atom": 12.86, "magnetic_order": "ferromagnetic", "kind_of_order_is_decided_in_this_method": false, "net_moment_μB_per_formula_unit": 0.97, "dimensions_of_bonding": 3, "is_polar": false, "nearest_neighbours_Å": {"Ni–Ni": 2.37, "Sc–Ni": 2.72, "Zr–Ni": 2.75}, "neighbours": {"Sc": "12 Ni (6 at 2.72, 3 at 2.83 and 3 at 2.94 Å), 3 Sc at 3.04 Å and 1 Zr at 3.28 Å", "Zr": "18 Ni (6 at 2.75 and 12 at 3.09 Å) and 2 Sc at 3.28 Å", "Ni1": "6 Ni at 2.40 Å and 6 Sc at 2.83 Å [icosahedron]", "Ni2": "9 Ni (6 at 2.41 and 3 at 2.75 Å) and 3 Zr at 2.75 Å", "Ni3": "9 Ni (6 at 2.40 and 3 at 2.75 Å) and 3 Zr at 2.75 Å", "Ni4": "7 Ni (2 at 2.37, 4 at 2.40 and 1 at 2.41 Å), 3 Sc (2 at 2.72 and 1 at 2.94 Å) and 2 Zr at 3.09 Å [icosahedron]"}, "lowest_mixture_of_other_formulas": [{"formula": "ScNi3", "space_group": "R-3m", "share_of_atoms": 0.556, "formation_energy_eV_per_atom": -0.401, "structure_is_by_analogy": true}, {"formula": "ScZr3Ni12", "space_group": "P-6m2", "share_of_atoms": 0.444, "formation_energy_eV_per_atom": -0.438, "structure_is_from": "our own calculations"}], "energy_above_that_mixture_meV_per_atom": 14}, "notes_on_the_results": {"notes": ["The relaxed crystal is itself among the listed phases, one from Alexandria.", "The magnetic order is undecided, since the lowest states are too close to rank with confidence. DFT often gives a metal weak moments that the real one lacks, so this one's may not be real."]}, "run_times": {"relaxation_and_ground_state": ["The learned potential PET-OMat, first guess at the structure, which DFT may not use (24 atoms): 11 s on 4 vCPUs (Intel Xeon).", "r²SCAN single point, 3 runs (24 atoms): from 17 s (192 k-points, light settings) to 61 s (50 k-points, spin-polarised) on 4 vCPUs (Intel Xeon), summing to 1.7 min.", "r²SCAN single point, 61 runs: from 8 s to 6.4 min (both of those: 24 atoms, 192 k-points, spin-polarised, light settings) on 16 vCPUs, summing to 93 min.", "r²SCAN relaxation (24 atoms, 192 k-points, 6 steps): 16 s on 16 vCPUs (Intel Xeon).", "r²SCAN single point with band energies (24 atoms, 484 k-points, bands at 90 k-points, spin-polarised): 76 s on 16 vCPUs (Intel Xeon).", "Together these used 25 vCPU-hours."]}}